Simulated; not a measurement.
{"formula": "KBi2CuS4", "space_group": "Cmc2_1", "property": "point defect", "of": {"defect": "Sn on Bi's site", "site": ["Bi", "4a", 0, 0.3493, 0.2098]}, "method": {"name": "r²SCAN supercell at one k-point, searched from several starting structures in PBEsol, corrected for its size, and set against HSE06's band edges", "program": "VASP 6.6.1, with our DFT code for the band edges and the permittivity, and pydefect 0.10.1 for the correction"}, "notes": ["Only the nearest neighbours are listed, so longer bonds may be left out.", "The remaining notes are on the crystal's structure and ground state.", "The ground state's two gaps alone don't show whether spin–orbit coupling has inverted the bands.", "r²SCAN puts Cu's and Ag's filled d levels too high, so such a compound's gap is typically 0.6 to 1.1 eV too narrow, and can close.", "With spin–orbit coupling a gap in r²SCAN is usually too narrow, unless the bands are inverted, so it needn't be nearer the real one than the gap without."], "caution": "Some of these results are doubtful; see the notes after them.", "values": {"host_band_gap_eV": 1.5, "stable_charges": [1, -1], "further_charges_may_be_stable": true, "transition_levels": [{"charges": "+1/-1", "above_valence_band_eV": 0.76, "below_conduction_band_eV": 0.74}], "formation_energy_with_fermi_level_at_valence_band_top_eV": {"+1": 0.14, "-1": 1.65}, "formation_energy_with_fermi_level_in_mid_gap_eV": 0.89, "growth_for_these_energies": {"favours_the_defect": "most", "chemical_potentials_from_elements_at_0_K_eV": {"Sn": -0.75, "Bi": -0.07}, "in_equilibrium_with": ["elemental Cu", "solid BiCuS₂ from the Materials Project", "solid KBiS₂ from the Materials Project", "solid K₂Bi₈S₁₃ (structure by analogy)", "solid Cu₃SnS₄ from Alexandria"]}}, "structure": {"cell": {"a": 4.022, "b": 13.821, "c": 14.33}, "sites": [["K", "4a", 0, 0.1112, 0], ["Bi", "4a", 0, 0.3493, 0.2098], ["Bi", "4a", 0, 0.3817, 0.827], ["Cu", "4a", 0, 0.1486, 0.5262], ["S", "4a", 0, 0.0158, 0.78], ["S", "4a", 0, 0.2546, 0.373], ["S", "4a", 0, 0.2671, 0.6431], ["S", "4a", 0, 0.4289, 0.0065]], "relaxed_in": "r²SCAN", "starting_structure": "a measured one from the Crystallography Open Database"}, "ground_state": {"method": "r²SCAN", "program": "our DFT code", "energy_above_hull_meV_per_atom": 1, "magnetic_order": "none"}, "notes_on_the_results": {"notes": ["Charges from +1 to −1 were calculated, in a supercell of 80 atoms whose images lie 12.2 Å apart. There, at one mean-value k-point, away from Γ, VASP relaxed ten defect structures with PBEsol, and then, with r²SCAN, the best at each charge that the defect held. A relaxation stops, often at its first step in the second functional, once it is predicted to gain under 4 meV more in the first or 8 meV in the second, and that gain is counted. One that runs out of steps may have up to 50 meV left. The size correction (after Kumagai and Oba) uses a static permittivity of 30 to over 200 by axis. Of two sites it is on the one that is lowest at a charge of −1, by 0.01 eV in PBEsol. Its other charges were started only there, and on another site its levels may differ.", "Aligned by the mean electrostatic potential, HSE06's valence-band top lies 0.61 eV below r²SCAN's, and its conduction-band bottom 0.01 eV above r²SCAN's, whose gap is 0.87 eV with the supercell's settings. These values leave out spin–orbit coupling, which narrows the ground state's gap by 0.58 eV. Unless it is said below, a deep level stays put while those edges move, so its depth changes by that edge's shift.", "The level (+1/−1) is where those two charges cross, but the charge 0 may be stable between them, since not every starting structure settled in the search for a distortion that traps its electron. The charge of −1 may not be stable at all, since the state at a charge of 0 may lie lower.", "At a charge of −1, it has 6 S at 2.72 to 3.08 Å and 2 Cu at 3.27 Å, where Bi had 6 S at 2.68 to 3.11 Å and 2 Cu at 3.31 Å. At a charge of +1, it has 6 S at 2.57 to 2.68 Å, where Bi had 6 S at 2.68 to 3.11 Å.", "Not every starting structure settled in the search for a distortion that traps an electron at a charge of +1, so a lower state at a charge of 0 may have been missed.", "These further numbers aren't settled. By r²SCAN's own states, at +1, 0 and −1, (+1/0) lies 0.01 eV inside the conduction band. A carrier in a wide orbital is counted from its band edge there, and moves with it from r²SCAN to HSE06. The energy of so spread a hole depends on the cell. At its one k-point, the perfect crystal's highest filled level lies 0.16 eV below the valence-band top. At a charge of 0 the search for a trapped electron found one that is bound by 0.70 eV, but its level reached the gap's other edge, where this method can't follow it. The distortion that traps the electron costs 0.36 eV, so that its light would peak at 0.44 eV."], "on_the_method": {"known_error": "Twenty donors' levels were 0.15 eV from measured ones on average, but the seven deeper than 0.1 eV were 0.4 off and the worst 1.4; formation energies were 0.5 eV off for Schottky and Frenkel pairs, nearly all in halides, and a like calculation of neutral oxygen vacancies was 0.8 eV off."}}, "run_times": {"this_property": ["Our DFT code, r²SCAN single point (16 atoms, 24 k-points): 19 s on 4 vCPUs (AMD EPYC).", "Our DFT code, HSE06 single point (16 atoms, 40 k-points): 87 s on 32 vCPUs (AMD EPYC).", "Our DFT code, r²SCAN single point with band energies (16 atoms, 54 k-points, bands at 4 k-points): 24 s on 4 vCPUs (AMD EPYC).", "Our DFT code, r²SCAN DFPT Γ-point phonons, permittivity and Born charges with their ground state (16 atoms, 80 k-points, 363-point k-mesh for the density and further k-points of its own for the field's response): 12 s on one H100 GPU.", "Our DFT code, r²SCAN DFPT Γ-point phonons with their ground state (16 atoms, 240 k-points): 2.5 min on 16 vCPUs (AMD EPYC).", "pydefect, finite-size charge corrections, 18 runs: 2 to 3 s each on 4 vCPUs (Intel Xeon), summing to 44 s.", "Its runs, timed or not, include those on the perfect crystal, and any on an element, but not those behind its hull of competing phases."]}}